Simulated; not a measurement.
{"formula": "Y2Ni4InGa3", "space_group": "P-4m2", "property": "magnetic ground state among collinear orders", "method": {"name": "r²SCAN", "program": "dft", "known_error": "On metals of V to Ni other than oxides and halides in our tests, it told rightly whether a magnet has a net moment or is an antiferromagnet in 82 of 96, made strong magnets' net moments 14% too large on average, and gave moments to 13 of 22 that have no magnetic order. Its competing phases and elements may have used any of our builds. Put on one zero, their energies agreed within 0.13 meV per atom in nine of ten, but about one magnetic run in fifty ended in another state."}, "notes": ["The moments are spins alone, and a site's is that within a sphere whose radius is about 0.4 of its atom's shortest bond.", "A label such as Ni1 counts that element's sites, in the structure's order.", "Plain r²SCAN's moments in the antiferromagnetic metals that we tested were about right where the measured ones are large, but 1 to 2 μB too high where those are about 2 μB or less. Plain r²SCAN also gives moments, small or large, to many metals that have no magnetic order."], "caution": "Some of these results are doubtful; see the notes after them.", "values": {"magnetic_order": "antiferromagnetic", "kind_of_order_is_decided_in_this_method": false, "net_moment_μB_per_formula_unit": 0.0, "site_moments_μB": {"Ni1": [0.34, -0.34], "Ni2": [0.34, -0.34]}, "list_of_orders": [{"order": "parallel spins", "energy_meV_per_magnetic_atom": -3.7}, {"order": "the ground state's order (spins opposed in all of the Ni1–Ni1 pairs at 10.02 Å)", "energy_meV_per_magnetic_atom": -2.7}, {"order": "no moments", "energy_meV_per_magnetic_atom": 0}]}, "structure": {"cell": {"a": 4.072, "c": 10.111}, "sites": [["Y", "2g", 0, 0.5, 0.2388], ["Ni", "1a", 0, 0, 0], ["Ni", "1b", 0.5, 0.5, 0], ["Ni", "2g", 0, 0.5, 0.6485], ["In", "1c", 0.5, 0.5, 0.5], ["Ga", "1d", 0, 0, 0.5], ["Ga", "2g", 0, 0.5, 0.8788]], "relaxed_in": "r²SCAN", "starting_structure": "a calculated one from the Alexandria database"}, "ground_state": {"method": "r²SCAN", "program": "dft", "energy_above_hull_meV_per_atom": 59}, "notes_on_the_results": {"notes": ["By their coarse meshes of k-points, the list's energies can be several meV off.", "The magnetic order is undecided, since the lowest states are too close to rank with confidence. One of them has a net moment of 0.6 μB per formula unit, and the values are for another. Spins are parallel out to 9.10 Å, and opposed in all of the Ni1–Ni1 pairs at 10.11 Å and in all of the Ni2–Ni2 pairs at 10.11 Å. The spins form alternating (001) layers, 10.1 Å apart. DFT often gives a metal weak moments that the real one lacks, so this one's may not be real.", "This is the lowest state found from 13 collinear starts. The list's distances and energies, per magnetic atom, are from rougher runs with fewer k-points, on the structure relaxed from parallel spins. With the two compared states relaxed and with the full k-points, this state lies 0.7 meV per magnetic atom below parallel spins. The atoms that count as magnetic here are half of the Ni."]}}